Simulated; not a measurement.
{"formula": "K3BiO4", "space_group": "P-1", "property": "effective masses", "method": {"name": "r²SCAN without spin–orbit coupling or phonons, as the bare bands' conductivity masses, averaged over each edge's carriers at 300 K", "program": "The DFT code and BoltzTraP2 26.3.1", "known_error": "We have no test on bands as narrow as its holes', whose masses depend strongly on the functional, and whose real carriers often hop as small polarons, while in our tests the electrons' masses of 12 semiconductors were 8% off HSE06's."}, "notes": ["A carrier's mass is the harmonic mean over directions.", "The distance to the next band is the least at one k-point, among the states within 0.1 eV of the edge.", "Spin–orbit coupling on its heavy atoms can change the masses markedly.", "Values are capped at 50 mₑ. A heavier mass is only rough, and the interpolation's noise can make it far too light.", "Coordinates of k are in the reciprocal axes of the conventional cell.", "The remaining notes are on the crystal's structure and ground state.", "The gap in r²SCAN is typically 20 to 30% too narrow, by our tests."], "caution": "Some of these results are doubtful; see the notes after them.", "structure": {"cell": {"a": 6.45, "b": 6.606, "c": 7.671, "alpha": 101.11, "beta": 97.25, "gamma": 105.76}, "sites": [["K", "2i", 0.1455, 0.2719, 0.4658], ["K", "2i", 0.1693, 0.2776, 0.9803], ["K", "2i", 0.3361, 0.7314, 0.8334], ["Bi", "2i", 0.3465, 0.8013, 0.3143], ["O", "2i", 0.0559, 0.5602, 0.2711], ["O", "2i", 0.2643, 0.9769, 0.144], ["O", "2i", 0.3167, 0.9459, 0.5735], ["O", "2i", 0.4798, 0.3969, 0.7713]], "relaxed_in": "r²SCAN", "starting_structure": "a measured one from the Crystallography Open Database"}, "values": {"electron_mass_mₑ": 0.69, "electron_masses_by_direction_mₑ": {"at 4° from [111]": 0.62, "at 22° from a": 0.71, "at 17° from [01−1]": 0.76}, "electron_density_of_states_mass_mₑ": 0.66, "effective_density_of_conduction_states_at_300_K_per_cm3": 1.4e+19, "conduction_bottom_at": "Γ", "distance_to_the_next_conduction_band_eV": 1.13, "hole_mass_mₑ": 6.1, "hole_masses_by_direction_mₑ": {"along a": 2.2, "at 20° from the normal to the ab plane": 31, "at 23° from [01−1]": "over 50"}, "hole_density_of_states_mass_mₑ": 9.5, "effective_density_of_valence_states_at_300_K_per_cm3": 7.3e+20, "valence_top_at": "zone-boundary point k = (0, 0.5, 0)", "distance_to_the_next_valence_band_eV": 0.02}, "ground_state": {"method": "r²SCAN", "program": "dft", "energy_above_hull_meV_per_atom": 0, "magnetic_order": "none"}, "notes_on_the_results": {"notes": ["Holes, whose edge lies at the zone-boundary point k = (0, 0.5, 0): 2.20 mₑ along a, 31.1 at 20° from the normal to the ab plane and 150 at 23° from [01−1], with a harmonic mean of 6.09. Their density-of-states mass, with all bands and valleys, is 9.49 mₑ. At the edge's own wavevector, the next band lies 0.07 eV lower. Among the states within 0.1 eV of the edge, that vertical distance falls to about 0.02 eV.", "HSE06 puts the valence top at Γ, so the holes' masses may differ from these."]}, "run_times": {"this_property": ["r²SCAN single point with band energies, 5 runs (16 atoms, 36 k-points): from 9 s (bands at 106 k-points) to 21 s (bands at 303 k-points) on 16 vCPUs (AMD EPYC), summing to 74 s.", "BoltzTraP2, band interpolation and Boltzmann transport (16 atoms, 7 bands, 536 irreducible k-points): 10 s on 4 vCPUs (AMD EPYC).", "Together these used 20 vCPU-minutes."]}}